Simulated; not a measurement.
{"formula": "MgCu8In3", "space_group": "R3m", "property": "orbital make-up of the electronic states", "method": {"name": "r²SCAN, with Löwdin's projections of the states", "program": "our DFT code", "known_error": "In our tests on 61 crystals, our DFT code and VASP agreed within 0.05 eV on a centre and 1 point on a share nine times in ten, but another choice of orbitals often changes a share by 10 to 60% of itself, and typically moves a centre by 0.1 eV, or by 0.3 for an early metal's d and 0.7 for a metal's p."}, "notes": ["Our DFT code projects the states on free atoms' orbitals, made orthogonal by Löwdin's method, and our own script averages over energy, so counts and shares are approximate.", "A shell's centre is the mean energy of the middle 80% of its filled states, over all its element's atoms, and its marks are the means around their 10% and 90% points. Its count includes its share of the bonds, so a formally empty shell has one too.", "Energies are from the Fermi level, and states are counted down to −12 eV, or −17 for In 5s and In 5p. A shell may have gaps between its marks, so its centre is a mean and needn't be a level. Weight in a distant band can pull a mark far out, and the centre too.", "Densities of states are of both spins, and are converged to about 5%, except beside narrow peaks and in dips. Those at the Fermi level are averaged over about 0.1 eV, so beside a steep edge they take in its tail.", "The rest of the states lies in shells that aren't named, such as most elements' outer s, or in no orbital, as between the atoms. Most metals' empty p shells aren't projected on, so their neighbours' counts and shares take in part of that weight.", "These states are calculated without spin–orbit coupling, which would split In 5p."], "values": {"filled_shells": {"Cu 3d": {"electrons_per_atom": 9.8, "centre_eV": -3.01, "lower_mark_eV": -4.3, "upper_mark_eV": -1.9}, "In 5s": {"electrons_per_atom": 1.3, "centre_eV": -5.83, "lower_mark_eV": -9.1, "upper_mark_eV": -1.2}, "In 5p": {"electrons_per_atom": 2.6, "centre_eV": -3.69, "lower_mark_eV": -7.4, "upper_mark_eV": -0.4}}, "states_at_the_fermi_level_per_eV_per_atom": 0.33, "mean_states_per_eV_per_atom_in_ranges_from_the_fermi_level": {"−1.5 to 0 eV": 0.42, "−0.3 to 0 eV": 0.4, "0 to 0.3 eV": 0.3, "0 to 1.5 eV": 0.18}, "shares_at_the_fermi_level_percent": {"In 5p": 43, "Cu 3d": 22, "In 5s": 5, "the rest": 29}, "states_at_the_fermi_level_per_eV_per_atom_of_its_element": {"Cu 3d": 0.11, "In 5s": 0.069, "In 5p": 0.57}}, "structure": {"cell": {"a": 4.954, "c": 24.423}, "sites": [["Mg", "3a", 0, 0, 0], ["Cu", "3a", 0, 0, 0.1865], ["Cu", "3a", 0, 0, 0.6866], ["Cu", "9b", 0.167, 0.833, 0.2705], ["Cu", "9b", 0.1669, 0.8331, 0.7695], ["In", "3a", 0, 0, 0.3719], ["In", "3a", 0, 0, 0.498], ["In", "3a", 0, 0, 0.8773]], "relaxed_in": "r²SCAN", "starting_structure": "a calculated one from the Alexandria database"}, "ground_state": {"method": "r²SCAN", "program": "our DFT code", "energy_above_hull_meV_per_atom": 5, "magnetic_order": "none"}, "notes_on_the_results": {"notes": ["Within 1.5 eV of the Fermi level the density of states, per eV and atom and averaged over about 0.1 eV, is highest (0.68) at the lower end of that range. Within 1.5 eV of the Fermi level it is lowest (0.12) at +0.75 eV."]}, "run_times": {"this_property": ["Our DFT code, r²SCAN single point with density of states (12 atoms, 9×9×9 k-mesh, 16×16×16 k-mesh for the density of states): 79 s on 16 vCPUs (AMD EPYC)."]}}